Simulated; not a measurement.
{"formula": "La2O2Te", "space_group": "I4/mmm", "property": "phonon spectrum", "method": {"name": "harmonic phonons by finite displacements in r²SCAN", "program": "The DFT code for the forces and phonopy 4.13 for the interpolation, with our own scripts for the force constants and sums", "known_error": "In our tests of r²SCAN on insulators without moments, the highest optical frequency at Γ, without any longitudinal shift, was typically 1.3% from the measured one (91 crystals) and the entropy at 298 K 1.2% (62), with nine in ten within about 6 and 4%, but one soft polar mode was 30% too low."}, "notes": ["The force constants are from frozen waves at 10 distinct wavevectors, on a superlattice that is at least 11 Å across.", "The LO–TO splitting is from Born charges and ε∞ found by perturbation theory with r²SCAN.", "The optical frequencies at Γ are without the shift of the longitudinal modes.", "The sums over the modes are given whether or not the crystal survives to each temperature, and leave out anharmonicity and thermal expansion.", "An instability between the calculated wavevectors could be missed, as could a weak one to a uniform strain.", "The Debye temperature is that of a Debye spectrum with the same mean frequency, and can lie far from the usual one, which rests on the sound waves.", "The dispersion's lines are in the reciprocal axes of the conventional cell, and run from Γ up to the wave that doubles the primitive cell. A point with * is interpolated, which is least sure for the lowest branches, and can make a real mode imaginary. At ζ = 0 the longitudinal modes have their shift for that direction.", "Wavevectors q are in the reciprocal axes of the conventional cell.", "The values leave out spin–orbit coupling.", "The remaining notes are on the crystal's structure and ground state.", "The gap in r²SCAN is typically 20 to 30% too narrow, by our tests.", "With spin–orbit coupling a gap in r²SCAN is usually too narrow, so it needn't be nearer the real one than the gap without."], "structure": {"cell": {"a": 4.131, "c": 13.159}, "sites": [["La", "4e", 0, 0, 0.3409], ["O", "4d", 0, 0.5, 0.25], ["Te", "2a", 0, 0, 0]], "relaxed_in": "r²SCAN", "starting_structure": "a measured one from the Crystallography Open Database"}, "values": {"has_imaginary_modes": false, "highest_frequency_cm-1": 522, "optical_frequencies_at_gamma_cm-1": [72, 72, 93, 118, 118, 196, 293, 293, 299, 406, 416, 416], "highest_longitudinal_frequency_at_gamma_cm-1": 522, "frequencies_at_zone_boundary_cm-1": {"q = (0, 0, 1)": [34, 34, 61, 61, 86, 96, 120, 120, 190, 295, 295, 299, 416, 416, 522], "q = (1/2, 0, 1/2)": [53, 83, 88, 89, 98, 100, 104, 180, 191, 314, 324, 357, 359, 447, 459], "q = (1/2, 1/2, 0)": [80, 94, 95, 112, 115, 120, 137, 203, 206, 274, 274, 278, 281, 508, 518]}, "dispersion_cm-1": {"(ζ, 0, 0)": {"ζ = 0": [0, 0, 0, 72, 93, 94, 118, 118, 196, 293, 299, 406, 416, 416, 435], "ζ = 1/4*": [43, 50, 76, 81, 89, 110, 113, 150, 185, 297, 313, 355, 401, 445, 454], "ζ = 1/2": [53, 82, 83, 93, 98, 100, 107, 177, 193, 316, 321, 358, 358, 451, 456], "ζ = 3/4*": [60, 67, 70, 72, 91, 91, 113, 164, 176, 299, 310, 390, 400, 400, 461], "ζ = 1": [34, 34, 61, 61, 86, 96, 120, 120, 190, 295, 295, 299, 416, 416, 522]}, "(ζ, ζ, 0)": {"ζ = 0": [0, 0, 0, 72, 93, 94, 118, 118, 196, 293, 299, 406, 416, 416, 435], "ζ = 1/8*": [28, 41, 60, 78, 91, 105, 122, 133, 189, 286, 300, 373, 401, 449, 450], "ζ = 1/4": [59, 75, 86, 87, 89, 120, 126, 164, 190, 277, 296, 337, 358, 481, 481], "ζ = 3/8*": [81, 91, 93, 93, 104, 126, 129, 193, 201, 272, 286, 300, 303, 501, 508], "ζ = 1/2": [80, 94, 95, 112, 115, 120, 137, 203, 206, 274, 274, 278, 281, 508, 518]}, "(0, 0, ζ)": {"ζ = 0": [0, 0, 0, 72, 72, 118, 118, 124, 196, 293, 293, 299, 416, 416, 522], "ζ = 1/4*": [12, 12, 25, 71, 71, 119, 119, 122, 195, 294, 294, 299, 416, 416, 522], "ζ = 1/2": [22, 22, 50, 68, 68, 117, 119, 119, 193, 294, 294, 299, 416, 416, 522], "ζ = 3/4*": [31, 31, 63, 63, 72, 107, 120, 120, 191, 295, 295, 299, 416, 416, 522], "ζ = 1": [34, 34, 61, 61, 86, 96, 120, 120, 190, 295, 295, 299, 416, 416, 522]}}, "density_of_states": {"bin_width_cm-1": 40, "percent_of_modes": [1, 12, 28, 7, 11, 1, 2, 14, 6, 4, 3, 7, 5, 0]}, "mean_frequency_cm-1": 214, "mean_frequency_by_element_cm-1": {"La": 132, "O": 363, "Te": 83}, "debye_temperature_of_the_mean_frequency_K": 411, "widest_gap_cm-1": 66, "branch_groups": [{"branches": 9, "range_cm-1": [0, 206], "kinetic_energy_percent": {"La": 65, "Te": 33}}, {"branches": 6, "range_cm-1": [272, 522], "kinetic_energy_percent": {"O": 97}}], "zero_point_energy_meV_per_atom": 39.9, "vibrational_free_energy_meV_per_atom": {"50 K": 39, "100 K": 35, "200 K": 17, "298 K": -11, "600 K": -137, "1000 K": -364}, "vibrational_entropy_J_per_K_mol_atoms": {"50 K": 4.0, "100 K": 11.3, "200 K": 23.0, "298 K": 31.5, "600 K": 47.8, "1000 K": 60.3}, "isochoric_heat_capacity_J_per_K_mol_atoms": {"50 K": 7.5, "100 K": 13.7, "200 K": 19.8, "298 K": 22.2, "600 K": 24.2, "1000 K": 24.7}, "isochoric_specific_heat_at_298_K_J_per_g_K": 0.254, "mean_on_site_force_constant_N_per_m": {"La": 176, "O": 132, "Te": 56}, "rms_displacement_along_one_axis_at_298_K_Å": {"La": 0.078, "O": 0.087, "Te": 0.101}, "rms_displacement_along_one_axis_at_0_K_Å": {"La": 0.034, "O": 0.057, "Te": 0.041}, "rms_displacement_by_axis_at_298_K_Å": {"La": {"c": 0.081, "perpendicular to c": 0.076}, "O": {"c": 0.097, "perpendicular to c": 0.081}, "Te": {"c": 0.1, "perpendicular to c": 0.102}}}, "ground_state": {"method": "r²SCAN", "program": "dft", "energy_above_hull_meV_per_atom": 0, "magnetic_order": "none"}, "notes_on_the_results": {"notes": ["The zone's boundary is listed only where a wave doubles the cell. The softest mode there has 91% of its kinetic energy on La, and moves the atoms mostly perpendicular to c."]}, "run_times": {"this_property": ["r²SCAN single point, 18 runs: from 8 s (5 atoms, 256 k-points) to 41 s (10 atoms, 128 k-points) on 4 vCPUs (AMD EPYC), summing to 9.2 min.", "r²SCAN single point, 18 runs (20 atoms, 64 k-points): 24 to 32 s each on 16 vCPUs (AMD EPYC), summing to 8.1 min.", "r²SCAN DFPT permittivity and Born charges with their ground state (5 atoms, 147 k-points, further k-points of its own for the field's response): 31 s on 4 vCPUs (AMD EPYC).", "phonopy, phonon spectrum and thermal properties from given force constants (5 atoms): 2 s on 4 vCPUs (AMD EPYC).", "phonopy, phonon density of states from given force constants (5 atoms): 2 s on 4 vCPUs (AMD EPYC).", "phonopy, phonon dispersion from given force constants (5 atoms): 2 s on 4 vCPUs (AMD EPYC).", "Together these used 2.8 vCPU-hours."]}}